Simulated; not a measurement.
{"formula": "RbC8", "space_group": "Fddd", "property": "relaxed structure and ground state", "method": {"name": "PBE0", "program": "dft", "in_general": "The crystal is relaxed with density functional theory in a plane-wave PAW code, using PBE0, a hybrid functional with a quarter of exact exchange, with spin. DFT starts from a learned potential's guess (PET-MAD or PET-OMat) where that lies near the starting structure, and from the starting structure too where the guess goes far. A few collinear magnetic orders are tried wherever a moment survives, and the relaxation keeps the starting symmetry unless such an order lowers it. All this is at 0 K, for perfectly ordered crystals, without zero-point energy, spin–orbit coupling, a Hubbard U or long-range dispersion forces. Here r²SCAN relaxes each crystal first and searches its magnetic orders. PBE0 then relaxes it again on a coarser k-mesh, and its energy is corrected to the usual mesh by the change that r²SCAN shows between the two. In HSE06, where we tested it, that leaves an error of about 2 meV per atom in an insulator, and up to 20 in a metal. Where both functionals give a crystal no moments and a gap of over 0.15 eV, and r²SCAN shows that the coarser mesh displaces its structure, that is corrected in the same way."}, "notes": ["PBE0 began from r²SCAN's result, and ran on a coarser k-mesh. Its energy is corrected to the usual mesh by the change that r²SCAN shows between the two, which in a metal leaves it uncertain by 5 to 20 meV per atom."], "values": {"volume_Å3_per_atom": 13.21, "density_g_per_cm3": 2.54, "formation_energy_eV_per_atom": -0.032, "band_gap_eV": 0.0, "magnetic_order": "none"}, "structure": {"origin_choice": 2, "cell": {"a": 4.946, "b": 8.568, "c": 22.438}, "sites": [["Rb", "8a", 0.125, 0.125, 0.125], ["C", "32h", 0.1249, 0.2917, 0], ["C", "32h", 0.1251, 0.2916, 0.5006]], "relaxed_in": "PBE0", "starting_structure": "a calculated one from the Alexandria database", "before_relaxation": {"space_group": "Fddd", "origin_choice": 2, "cell": {"a": 4.96, "b": 8.593, "c": 22.802}, "sites": [["Rb", "8a", 0.125, 0.125, 0.125], ["C", "32h", 0.125, 0.2916, 0], ["C", "32h", 0.1249, 0.2917, 0.501]]}}, "notes_on_the_results": {"notes": ["Relaxed RbC₈: space group Fddd, 18 atoms in the primitive cell, 13.21 Å³ per atom, 2.54 g/cm³", "Neighbours: Rb has 12 C (8 at 3.15 and 4 at 3.16 Å). C1 has 3 C at 1.43 Å and 2 Rb at 3.15 Å. C2 has 3 C at 1.43 Å and 1 Rb at 3.16 Å.", "Formation energy: −0.032 eV per atom, from bcc Rb (space group Im-3m) and graphite (space group P6_3/mmc).", "Magnetism: no moments.", "r²SCAN had relaxed the crystal to 13.35 Å³ per atom.", "Band gap (PBE0): none, so it is a metal."]}, "run_times": {"this_calculation": ["The learned potential PET-MAD, first guess at the structure, which DFT may not use (18 atoms): 13 s on 4 vCPUs (AMD EPYC).", "r²SCAN single point, 3 runs (18 atoms): from 5 s (75 k-points) to 10 s (36 k-points, spin-polarised) on 4 vCPUs (AMD EPYC), summing to 22 s.", "r²SCAN single point, 3 runs (18 atoms): from 6 s to 10 s (both of those: 400 k-points) on 16 vCPUs, summing to 24 s.", "r²SCAN relaxation (18 atoms, 243 k-points, 7 steps): 11 s on 16 vCPUs (Intel Xeon).", "PBE0 relaxation (18 atoms, 75 k-points, 5 steps): 3.3 min on 16 vCPUs (AMD EPYC).", "Together these used 64 vCPU-minutes."]}}